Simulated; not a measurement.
{"title": "Ligand's removal by adsorbed hydrogen, on bare Ta(110): first HF dissociates at a bond to H; and in this step the two parts join again and leave", "sort": "ligand's removal by adsorbed hydrogen", "process": "Steps of this sort occur in the reducing step of a metal's deposition. These molecules and this surface are one of many combinations that were calculated for comparison, and need not be a working process.", "equation": "F* + H* → HF", "notation": "A star marks what is bound to the surface.", "surface": "bare Ta(110), carrying the product of HF → F* + H*", "molecules": ["HF, hydrogen fluoride"], "series": [{"series": "on several surfaces: first HF dissociates at a bond to H; and in this step the two parts join again and leave", "what_changes": "the surface", "here": "bare Ta(110)"}, {"series": "on bare Ta(110): first HL dissociates at a bond to H; and in this step the two parts join again and leave", "what_changes": "the ligand L", "here": "F"}], "method": {"slab": "The slab was cut from the bulk crystal, with 4 atomic layers. The lowest 2 are held at the bulk's places. The cell has r²SCAN+rVV10's own lattice constants. For this record DFT relaxed all but the 32 held atoms of the slab's 66 (Ta₆₄HF), in a periodic cell of 11.41 by 11.41 Å at 109° (1.23 nm²) that is 22.5 Å high.", "dft": "Plane-wave PAW DFT in our DFT code, with a cutoff of 570 eV (around which the plane waves fade out), a 3×3 mesh of k-points shifted from Γ by 0.5 and 0.5 of a step, Gaussian smearing of 0.2 eV and a dipole correction. Each gas is one molecule in a box, at the same cutoff. Structures were converged on r²SCAN+rVV10's own forces, to 0.03 eV/Å unless a doubt says otherwise, by our optimiser, in which a learned potential only chooses the next point. Each energy is then a single point with a search for lower electronic states, magnetic ones included. The values in rev-vdW-DF2 and RPBE are such single points on r²SCAN+rVV10's structures, and not those methods' own minima or saddles. RPBE has no dispersion term, so can put a state that dispersion binds, as it does a large adsorbed molecule, far too high.", "search": "Paths were searched with the potential PET-MAD (PET-MAD-S 1.6, learned from r²SCAN without spin), with D3(BJ) added. From 1 choice of reacting atoms it relaxed 160 poses with the bonds half made, tried to climb from 1 of them to saddles, and drove the bonds from 20 other starts, and found 20 paths, repeats included. A second learned potential made 121 further searches for saddles. The path that is given began as the second potential's proposal. 3 of the lowest paths were then tried in DFT. The record gives one that runs downhill from the gas if there is one, and otherwise the lowest, preferring those without side reactions. Each saddle has a negative curvature in DFT, and was followed down on both sides. A lower path, or another reaction altogether, may exist.", "zero_point_terms": "They are harmonic, from the vibrations of 7 atoms at and around the reacting bonds, with all the others held. Each is for r²SCAN+rVV10's own states, and needn't suit a method whose value is between others.", "warnings": "The optimiser's points go through the program's interface for dynamics, which can warn of a trajectory's energy whenever the search jumps to an unrelated structure. A real change of electronic state at a given structure shows against its single point, and is then listed as a doubt."}, "known_errors": ["Too few measurements were found to check this sort of step. Against the barrier to H₂'s desorption from Cu(111), derived from experiments, r²SCAN+rVV10 was 0.10 eV too high (11% of its size). On the same structures the error was 0.01 eV (1%) in rev-vdW-DF2, 0.01 eV (1%) in RPBE.", "In 97 random steps of this kind, searched with one potential, a second search with twice the tries found a path more than 0.1 eV lower, or one with no barrier, in 16, where barriers averaged 0.9 eV. Three slower ones hadn't ended, and neither search can find a mechanism that wasn't among its routes.", "On our structures, mostly of non-metals, VASP's single points repeated 133 of r²SCAN+rVV10's barriers to 0.008 eV on average (1% of their mean size), and 159 reaction energies to 0.012 eV (1%). A finer k-mesh moved such values by under 0.01 eV on average (under 1%), and by 0.17 eV at most.", "Energies are electronic ones, extrapolated to no smearing, with no zero-point, thermal or entropy terms and no spin–orbit coupling. They hold for this slab and coverage, and the slab's size wasn't varied for this case."], "reacting_bonds": {"site_and_mechanism": "from neighbouring sites", "bonds_to_form": ["H66–F65"], "bonds_free_to_break_or_stay": ["H66–Ta50", "H66–Ta51", "H66–Ta62", "F65–Ta58", "F65–Ta62", "F65–Ta63"]}, "outcome": "One saddle was found on the path. The path's largest rise is from the surface before the step to the products apart.", "values": [{"quantity": "barrier", "definition": "The energy of the saddle less that of the surface before the step.", "eV": {"r²SCAN+rVV10": 2.95, "rev-vdW-DF2": 2.59, "RPBE": 2.39}, "agreement": "The slab's 2 methods with dispersion span 0.36 eV, or 12% of r²SCAN+rVV10's value.", "zero_point_term_to_add_eV": {"r²SCAN+rVV10": -0.08}}, {"quantity": "reverse barrier", "definition": "The energy of the saddle less that of the path's end.", "eV": {"r²SCAN+rVV10": 0.01, "rev-vdW-DF2": 0.02, "RPBE": 0.05}, "agreement": "The slab's 2 methods with dispersion span 0.01 eV.", "zero_point_term_to_add_eV": {"r²SCAN+rVV10": -0.09}}, {"quantity": "largest rise", "definition": "Each method's own largest rise from one state to a later one, between the reactants and the products, among the states that it calculated. In r²SCAN+rVV10 it's from the surface before the step to the products apart.", "eV": {"r²SCAN+rVV10": 3.36, "rev-vdW-DF2": 2.86, "RPBE": 2.39}, "agreement": "The slab's 2 methods with dispersion span 0.50 eV, or 15% of r²SCAN+rVV10's value.", "zero_point_term_to_add_eV": {"r²SCAN+rVV10": 0.02}}, {"quantity": "reaction energy", "definition": "The energy of the products apart less that of the surface before the step. It's negative where the step releases energy. The surface after was relaxed from this path's end, and may not be in its lowest form.", "eV": {"r²SCAN+rVV10": 3.36, "rev-vdW-DF2": 2.86, "RPBE": 2.39}, "agreement": "The slab's 2 methods with dispersion agree on the sign, and span 0.50 eV, or 15% of r²SCAN+rVV10's value. RPBE, without dispersion, has the same sign as r²SCAN+rVV10.", "zero_point_term_to_add_eV": {"r²SCAN+rVV10": 0.02}}, {"quantity": "reaction energy before anything leaves", "definition": "The energy of the path's end less that of the surface before the step.", "eV": {"r²SCAN+rVV10": 2.93, "rev-vdW-DF2": 2.56, "RPBE": 2.34}, "agreement": "The slab's 2 methods with dispersion agree on the sign, and span 0.37 eV, or 13% of r²SCAN+rVV10's value. RPBE, without dispersion, has the same sign as r²SCAN+rVV10.", "zero_point_term_to_add_eV": {"r²SCAN+rVV10": 0.01}}, {"quantity": "desorption energy of what leaves", "definition": "The energy of the products apart less that of the path's end. It includes the surface's relaxation afterwards, and no barrier to it was searched for.", "eV": {"r²SCAN+rVV10": 0.42, "rev-vdW-DF2": 0.3, "RPBE": 0.04}, "agreement": "The slab's 2 methods with dispersion agree on the sign, and span 0.12 eV, or 29% of r²SCAN+rVV10's value. RPBE, without dispersion, has the same sign as r²SCAN+rVV10.", "zero_point_term_to_add_eV": {"r²SCAN+rVV10": 0.0}}], "rate_constants": {"about": "log₁₀ of rates in s⁻¹ over one saddle at one site, by harmonic transition-state theory. Each takes its method's energies, and r²SCAN+rVV10's quantum vibrations of the atoms that the zero-point terms cover, with those under 50 cm⁻¹ raised to that. The spread is that of the methods with dispersion. It isn't the whole error, since tunnelling, other paths, anharmonic motion and the other atoms' entropy are left out. None is given where a barrier is too low for the theory, or from a molecule that the method binds by under 3kT. They haven't been checked against measurements, and aren't rates of growth or etching.", "tables": [{"of": "From the surface before the step over the saddle. The products lie above this saddle, so the whole step can be far slower.", "rates": [{"celsius": 100, "log10_per_second": {"r²SCAN+rVV10": -25.0, "rev-vdW-DF2": -20.1, "RPBE": -17.5}, "spread_in_decades": 4.9}, {"celsius": 200, "log10_per_second": {"r²SCAN+rVV10": -16.6, "rev-vdW-DF2": -12.8, "RPBE": -10.7}, "spread_in_decades": 3.8}, {"celsius": 300, "log10_per_second": {"r²SCAN+rVV10": -11.2, "rev-vdW-DF2": -8.0, "RPBE": -6.3}, "spread_in_decades": 3.2}, {"celsius": 400, "log10_per_second": {"r²SCAN+rVV10": -7.4, "rev-vdW-DF2": -4.6, "RPBE": -3.2}, "spread_in_decades": 2.8}]}]}, "notes": ["A separate search over sites and conformers found no product of this equation alone that lies more than 0.05 eV below this path's."], "states": {"about": "All of these are r²SCAN+rVV10's, unless a key names another method. An atom's number is its place in the cell, and a bonded neighbour is any atom within about 1.3 times the sum of the covalent radii, which at a saddle can be a mere contact. Energies count from the surface before the step, with any arriving gas far away. An imaginary wavenumber is from DFT's curvature along a direction that the optimiser's model gave, so its size is a lower limit. Stiff vibrations are the harmonic ones above 1300 cm⁻¹, of the atoms around the reacting bonds alone. Where a molecule has no bound empty level, its LUMO is a state of its box. A d band's centre is taken from 10 eV below the Fermi level to 5 eV above. The dipole is the whole cell's, and is positive where its positive end is on top.", "in_order": [{"state": "the surface before the step", "is": "a minimum", "energy_eV": 0.0, "lengths_Å": {"H66–F65": 2.89, "H66–Ta50": 2.01, "H66–Ta51": 2.06, "H66–Ta62": 2.05, "F65–Ta58": 2.25, "F65–Ta62": 2.23, "F65–Ta63": 2.22}, "bonded_neighbours_Å": {"Ta50": "H66 2.01, 10 Ta at 2.77 to 3.30", "Ta51": "H66 2.06, 10 Ta at 2.78 to 3.30", "Ta58": "F65 2.25, 10 Ta at 2.80 to 3.32", "Ta62": "H66 2.05, F65 2.23, 10 Ta at 2.79 to 3.29", "Ta63": "F65 2.22, 10 Ta at 2.79 to 3.32", "F65": "Ta63 2.22, Ta62 2.23, Ta58 2.25", "H66": "Ta50 2.01, Ta62 2.05, Ta51 2.06"}, "bader_charges_e": {"Ta50": 0.1, "Ta51": 0.1, "Ta58": 0.1, "Ta62": 0.33, "Ta63": 0.15, "F65": -0.8, "H66": -0.6}, "work_function_eV": 4.88, "d_band_centres_from_the_fermi_level_eV": {"Ta50": 0.52, "Ta51": 0.55, "Ta58": 0.66, "Ta62": 0.57, "Ta63": 0.64}, "dipole_e_Å": 0.11}, {"state": "the path's start", "is": "a minimum", "energy_eV": 0.0, "lengths_Å": {"H66–F65": 2.89, "H66–Ta50": 2.01, "H66–Ta51": 2.05, "H66–Ta62": 2.06, "F65–Ta58": 5.1, "F65–Ta62": 3.9, "F65–Ta63": 2.22}, "other_bonds_since_the_reactants": "Ta51–F65 and Ta52–F65 formed"}, {"state": "the saddle", "is": "a saddle", "energy_eV": 2.95, "lengths_Å": {"H66–F65": 1.07, "H66–Ta50": 2.79, "H66–Ta51": 2.24, "H66–Ta62": 2.57, "F65–Ta58": 5.5, "F65–Ta62": 3.59, "F65–Ta63": 3.5}, "angles_deg": {"Ta50–H66–F65": 118, "Ta51–H66–F65": 75, "Ta62–H66–F65": 159, "Ta58–F65–H66": 34, "Ta62–F65–H66": 15, "Ta63–F65–H66": 61}, "imaginary_wavenumber_per_cm": 384, "stiff_vibrations_per_cm": [1576], "bonded_neighbours_Å": {"Ta50": "10 Ta at 2.76 to 3.32", "Ta51": "F65 2.21, H66 2.24, 10 Ta at 2.85 to 3.34", "Ta58": "10 Ta at 2.78 to 3.29", "Ta62": "10 Ta at 2.76 to 3.34", "Ta63": "10 Ta at 2.76 to 3.32", "F65": "H66 1.07, Ta51 2.21", "H66": "F65 1.07, Ta51 2.24"}, "bader_charges_e": {"Ta50": -0.08, "Ta51": 0.23, "Ta58": -0.14, "Ta62": -0.13, "Ta63": -0.09, "F65": -0.75, "H66": 0.36}, "work_function_eV": 5.0, "dipole_e_Å": 0.03}, {"state": "the path's end", "is": "a minimum", "energy_eV": 2.93, "lengths_Å": {"H66–F65": 0.99, "H66–Ta50": 3.15, "H66–Ta51": 2.4, "H66–Ta62": 2.87, "F65–Ta58": 5.63, "F65–Ta62": 3.76, "F65–Ta63": 3.59}, "stiff_vibrations_per_cm": [2780], "bonded_neighbours_Å": {"Ta50": "10 Ta at 2.76 to 3.32", "Ta51": "F65 2.31, 10 Ta at 2.85 to 3.33", "Ta58": "10 Ta at 2.78 to 3.28", "Ta62": "10 Ta at 2.76 to 3.32", "Ta63": "10 Ta at 2.76 to 3.32", "F65": "H66 0.99, Ta51 2.31", "H66": "F65 0.99"}, "bader_charges_e": {"Ta50": -0.11, "Ta51": 0.15, "Ta58": -0.13, "Ta62": -0.2, "Ta63": -0.11, "F65": -0.78, "H66": 0.6}, "work_function_eV": 4.93, "dipole_e_Å": 0.08, "other_bonds_since_the_reactants": "Ta51–F65 formed"}, {"state": "the surface after the step", "is": "a minimum", "bonded_neighbours_Å": {"Ta50": "10 Ta at 2.77 to 3.30", "Ta51": "10 Ta at 2.78 to 3.29", "Ta58": "10 Ta at 2.78 to 3.29", "Ta62": "10 Ta at 2.78 to 3.30", "Ta63": "10 Ta at 2.77 to 3.30"}, "bader_charges_e": {"Ta50": -0.13, "Ta51": -0.13, "Ta58": -0.13, "Ta62": -0.13, "Ta63": -0.13}, "work_function_eV": 4.98, "dipole_e_Å": 0.04}, {"state": "the leaving gas", "is": "a molecule of HF", "lengths_Å": {"H66–F65": 0.92}, "stiff_vibrations_per_cm": [4093], "bonded_neighbours_Å": {"F65": "H66 0.92", "H66": "F65 0.92"}, "bader_charges_e": {"F65": -0.72, "H66": 0.72}, "homo_lumo_gap_eV": {"r²SCAN+rVV10": 9.74}}]}, "structures": {"about": "Positions in Å of the reacting groups and the atoms that hold them, with the vacuum along +z. The slab is periodic in its plane, so two bonded atoms may be printed a cell apart. The minima and saddles are r²SCAN+rVV10's.", "the path's start": "Ta50 2.90 8.05 12.89; Ta51 1.97 10.70 12.93; Ta52 0.97 13.45 12.94; Ta58 -2.83 8.10 12.88; Ta62 0.03 8.07 12.91; Ta63 -1.01 10.78 12.92; F65 0.50 11.70 14.28; H66 1.51 9.01 13.98", "the saddle": "Ta50 2.84 8.06 12.88; Ta51 1.92 10.78 13.06; Ta52 0.95 13.46 12.87; Ta58 -2.85 8.06 12.89; Ta62 0.01 8.05 12.87; Ta63 -0.96 10.75 12.87; F65 1.62 10.28 15.19; H66 1.22 9.42 14.69", "the path's end": "Ta50 2.84 8.06 12.87; Ta51 1.92 10.77 13.04; Ta52 0.95 13.46 12.87; Ta58 -2.85 8.06 12.89; Ta62 0.00 8.07 12.87; Ta63 -0.96 10.74 12.87; F65 1.66 10.41 15.30; H66 1.14 9.64 15.00"}, "run_times": ["search for the lowest product with the learned potential PET-MAD and D3(BJ), 2 runs (66 atoms): 100 to 156 s each on 16 vCPUs (AMD EPYC).", "first guesses at the step's saddles with the learned potential PET-MAD and D3(BJ), 2 runs (66 atoms): 143 to 228 s each on 16 vCPUs (AMD EPYC, Intel Xeon).", "relaxations with a learned potential, and not DFT, 2 runs (64 to 66 atoms): 4 to 39 s each on one shared H100.", "checks of the proposed structures with the learned potential PET-MAD and D3(BJ), 3 runs (66 atoms): 14 to 43 s each on 8 vCPUs (AMD EPYC, Intel Xeon).", "r²SCAN+rVV10 relaxation in our DFT code, with the learned potential PET-MAD choosing the steps, 9 runs (64 to 66 atoms): 236 to 1,695 s each on 16 vCPUs (AMD EPYC, Intel Xeon).", "r²SCAN+rVV10 single point in our DFT code, with a search for lower electronic states, 12 runs (64 to 66 atoms): 1,176 to 4,199 s each on 16 vCPUs (AMD EPYC, AMD EPYC 9755, Intel Xeon).", "r²SCAN+rVV10 relaxation of a molecule in our DFT code, with the learned potential PET-MAD choosing the steps, 2 runs (2 atoms): 13 to 20 s each on 8 vCPUs (AMD EPYC).", "r²SCAN+rVV10 single point of a molecule in our DFT code, with a search for lower electronic states, 2 runs (2 atoms): 13 to 20 s each on 8 vCPUs (AMD EPYC).", "search for the step's paths with the learned potential PET-MAD and D3(BJ) (66 atoms): 385 s on 16 vCPUs (AMD EPYC).", "searches for saddles and their ends with a learned potential, and not DFT, 3 runs (66 atoms): 4 to 331 s each on one shared H100.", "turning groups about their bonds, with no energies: 3 s on 4 vCPUs (Intel Xeon).", "r²SCAN+rVV10 search for saddles and their ends in our DFT code, with the learned potential PET-MAD choosing the steps (66 atoms): 12,512 s on 16 vCPUs (Intel Xeon).", "rev-vdW-DF2 single point of a molecule in our DFT code, with a search for lower electronic states (2 atoms): 32 s on 8 vCPUs (Intel Xeon).", "RPBE single point of a molecule in our DFT code, with a search for lower electronic states (2 atoms): 18 s on 8 vCPUs (Intel Xeon).", "rev-vdW-DF2 single point in our DFT code, with a search for lower electronic states (66 atoms): 802 s on 16 vCPUs (AMD EPYC).", "RPBE single point in our DFT code, with a search for lower electronic states (66 atoms): 2,234 s on 16 vCPUs (Intel Xeon).", "rev-vdW-DF2 single points on 3 structures in our DFT code, with a search for lower electronic states (66 atoms): 2,366 s on 16 vCPUs (AMD EPYC).", "RPBE single points on 3 structures in our DFT code, with a search for lower electronic states (66 atoms): 2,229 s on 16 vCPUs (AMD EPYC).", "r²SCAN+rVV10 force constants by finite differences in our DFT code, 4 runs (64 to 66 atoms): 1,689 to 2,862 s each on 16 vCPUs (AMD EPYC).", "r²SCAN+rVV10 force constants by finite differences in our DFT code (2 atoms): 71 s on 8 vCPUs (Intel Xeon)."]}